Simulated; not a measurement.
{"formula": "BaSr5Bi4", "space_group": "C2/m", "property": "electric field gradients and quadrupole couplings", "method": {"name": "r²SCAN+rVV10", "program": "dft", "known_error": "In our tests on 74 crystals, 83 quadrupole couplings of various elements lay typically 10% from the measured ones, and within 25% four times in five, though small ones can be far off."}, "notes": ["The gradients are for atoms at rest. Vzz is the tensor's principal value of largest size. A coupling is the size of eQVzz/h, for the isotope's tabulated quadrupole moment Q (Stone, IAEA, INDC(NDS)-0833, 2021, and for Bi arXiv:2503.19488). A site's number counts its element's sites in the structure's order. The gradients are calculated with harder PAW data than usual, which can change the gradients at elements other than Bi by about a tenth.", "Spin–orbit coupling is left out, which can move the gradients at and beside Bi. In our tests it moved some heavy elements' by next to nothing, and Bi's in Bi₂Se₃ by over half."], "caution": "Some of these results are doubtful; see the notes after them.", "values": {"sites": {"Ba": {"Vzz_1e21_V_per_m2": 12.1, "asymmetry": 0.42, "isotope": "137Ba", "quadrupole_coupling_size_MHz": 69.1, "highest_NQR_line_MHz": 35.6}, "Sr1": {"Vzz_1e21_V_per_m2": 7.58, "asymmetry": 0.58, "isotope": "87Sr", "quadrupole_coupling_size_MHz": 55.9, "highest_NQR_line_MHz": 9.05}, "Sr2": {"Vzz_1e21_V_per_m2": 2.58, "asymmetry": 0.72, "isotope": "87Sr", "quadrupole_coupling_size_MHz": 19.0, "highest_NQR_line_MHz": 3.04}, "Sr3": {"Vzz_1e21_V_per_m2": 2.34, "asymmetry": 0.6, "isotope": "87Sr", "quadrupole_coupling_size_MHz": 17.3, "highest_NQR_line_MHz": 2.79}, "Bi1": {"Vzz_1e21_V_per_m2": 10.5, "asymmetry": 0.85, "Vzz_axis": "at 54° to its shortest bond (to Sr)", "isotope": "209Bi", "quadrupole_coupling_size_MHz": 107, "highest_NQR_line_MHz": 16.8}, "Bi2": {"Vzz_1e21_V_per_m2": -22.0, "asymmetry": 0.24, "Vzz_axis": "along c", "isotope": "209Bi", "quadrupole_coupling_size_MHz": 225, "highest_NQR_line_MHz": 37.3}}}, "structure": {"cell": {"a": 17.646, "b": 5.583, "c": 8.383, "beta": 90.36}, "sites": [["Ba", "2a", 0, 0, 0], ["Sr", "2c", 0, 0, 0.5], ["Sr", "4i", 0.3387, 0, 0.9857], ["Sr", "4i", 0.3403, 0, 0.5191], ["Bi", "4i", 0.1886, 0, 0.2501], ["Bi", "4i", 0.4788, 0, 0.2555]], "relaxed_in": "r²SCAN+rVV10", "starting_structure": "a calculated one from the Alexandria database"}, "ground_state": {"method": "r²SCAN+rVV10", "program": "dft", "energy_above_hull_meV_per_atom": 67, "magnetic_order": "none"}, "notes_on_the_results": {"notes": ["By Löwdin's projections, Bi1's p orbital along the axis of Vzz holds 1.34 electrons, and the two across it 1.36 each on average; Bi2's p orbital along the axis of Vzz holds 1.34 electrons, and the two across it 1.31 each on average. These counts move charge from anions to cations, so they compare only between sites with like neighbours, and to about 0.03 electron. In our tests an imbalance of under 0.2 electron followed the gradient poorly.", "At Ba, Sr1, Sr2 and Sr3, a coarser mesh of k-points may change the gradient by up to a quarter, or by 0.04 × 10²¹ V/m² where it is small.", "Where the asymmetry is near 1, Vzz's sign and axis say little.", "The remaining notes are on the crystal's structure and ground state.", "The ground state's bands, in r²SCAN+rVV10, touch or overlap only slightly, and that functional can close a real gap."]}, "run_times": {"this_property": ["r²SCAN+rVV10 single point with electric field gradients, 2 runs (10 atoms, 800 eV cutoff): 80 s (480 k-points) and 2.4 min (1,050 k-points) on 16 vCPUs (AMD EPYC).", "r²SCAN+rVV10 single point (10 atoms, 216 k-points): 26 s on 16 vCPUs (AMD EPYC).", "Together these used 67 vCPU-minutes."]}}